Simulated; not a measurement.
{"formula": "YbZnSn", "space_group": "P6_3mc", "property": "band gap", "method": {"name": "HSE06, without phonons or spin–orbit coupling", "program": "dft", "known_error": "In our tests HSE06 closed several narrow gaps, of up to 0.3 eV, and an optical one of 0.75 eV. A zero can also be false where the real crystal has a lower symmetry."}, "notes": ["The remaining notes are on the crystal's structure and ground state.", "r²SCAN binds trivalent Yb too weakly, by about 0.6 eV for each Yb atom beyond its usual error, and divalent YbCl₂ by 0.4, in our tests against measurement. It also puts Yb's filled 4f levels too high, which narrows the gap of a compound of divalent Yb or closes it."], "caution": "The crystal's structure or ground state is in some doubt; see the notes after the results.", "values": {"band_gap_eV": 0.0, "band_gap_with_spin_orbit_eV": null}, "measured": ["Measured: band gap 0 eV (metallic, no gap)."], "structure": {"cell": {"a": 4.626, "c": 7.368}, "sites": [["Yb", "2a", 0, 0, 0], ["Zn", "2b", "1/3", "2/3", 0.1885], ["Sn", "2b", "1/3", "2/3", 0.7751]], "relaxed_in": "r²SCAN", "starting_structure": "a measured one from the Crystallography Open Database"}, "ground_state": {"method": "r²SCAN", "program": "dft", "energy_above_hull_meV_per_atom": 0, "band_gap_eV": 0.0, "band_gap_with_spin_orbit_eV": 0.0, "magnetic_order": "none"}, "notes_on_the_results": {"notes": ["HSE06 with spin–orbit coupling wasn't run, since so plain a metal would have no gap with it either.", "The remaining notes are on the crystal's structure and ground state.", "Learned potentials relaxed some other structures of this formula and put them higher, and DFT didn't calculate them, so one may still be lower.", "Spin–orbit coupling takes the ground state's density of states at the Fermi level from 0.30 to 2.35 per eV per atom. So large a change may come from a sharp peak, and is then unreliable."]}, "run_times": {"this_property": ["HSE06 single point with band energies (6 atoms, 144 k-points, bands at 1 k-point): 40 s on 16 vCPUs (AMD EPYC)."]}}